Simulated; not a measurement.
{"formula": "Sr2Sn3O8", "space_group": "C2/m", "property": "electronic permittivity and Born charges", "method": {"name": "HSE06 perturbation theory, with the ions held, on the structure from r²SCAN", "program": "dft", "known_error": "In our tests of HSE06 on 19 crystals without moments, the electronic permittivity was typically 2% from the measured one, and at worst 35% too low."}, "notes": ["The indices and the reflectance, at normal incidence, hold well below the gap and above the vibrations, and the polarisability is by Clausius and Mossotti's relation. A single permittivity is a mean over directions, and the single index and the reflectance follow from the mean electronic permittivity. The principal indices are listed lowest first, and the birefringence is their spread.", "Tensors have x along a and y in the plane of a and b, and a Born tensor is that of the atom at its site's listed position, with a row for each direction of the field. An element's sites are numbered in the structure's order.", "The structure's stability wasn't tested in HSE06.", "The values leave out spin–orbit coupling.", "The remaining notes are on the crystal's structure and ground state.", "The gap in r²SCAN is typically 20 to 30% too narrow, by our tests."], "structure": {"cell": {"a": 11.925, "b": 6.432, "c": 5.405, "beta": 110.43}, "sites": [["Sr", "4i", 0.2804, 0, 0.8384], ["Sn", "2a", 0, 0, 0], ["Sn", "4h", 0, 0.2609, 0.5], ["O", "4i", 0.0965, 0, 0.4083], ["O", "4i", 0.3932, 0, 0.5375], ["O", "8j", 0.1012, 0.2183, 0.8915]], "relaxed_in": "r²SCAN", "starting_structure": "a guess, made by putting other elements into a structure that a learned potential had relaxed, and scaling its cell"}, "values": {"electronic_permittivity": 3.28, "refractive_index": 1.81, "principal_refractive_indices": [1.737, 1.838, 1.854], "birefringence": 0.118, "reflectance_below_the_gap": 0.083, "electronic_polarisability_Å3_per_formula_unit": 20.0, "electronic_permittivity_tensor": [[3.05, 0, -0.1], [0, 3.44, 0], [-0.1, 0, 3.35]], "born_charges_e": [{"site": "Sr", "mean": 2.51, "tensor": [[2.96, 0, 0.24], [0, 2.21, 0], [0.3, 0, 2.37]]}, {"site": "Sn1", "mean": 3.78, "tensor": [[3.29, 0, -1.02], [0, 3.69, 0], [-1.14, 0, 4.37]]}, {"site": "Sn2", "mean": 3.69, "tensor": [[2.58, 0, -0.14], [0, 4.65, 0], [-0.14, 0, 3.83]]}, {"site": "O1", "mean": -2.1, "tensor": [[-1.65, 0, 0.01], [0, -2.22, 0], [0.1, 0, -2.43]]}, {"site": "O2", "mean": -1.98, "tensor": [[-1.97, 0, 0.38], [0, -2.46, 0], [0.31, 0, -1.51]]}, {"site": "O3", "mean": -2.01, "tensor": [[-1.78, -0.3, 0.01], [-0.33, -2.02, 0.1], [0, 0.02, -2.23]]}]}, "ground_state": {"method": "r²SCAN", "program": "dft", "energy_above_hull_meV_per_atom": 20, "magnetic_order": "none"}, "run_times": {"this_property": ["HSE06 single point (13 atoms, 16 k-points): 10 s on 16 vCPUs (AMD EPYC).", "HSE06 DFPT permittivity and Born charges with their ground state, 2 runs (13 atoms): 6.3 min (16 k-points) and 9.3 min (48 k-points) on 16 vCPUs (AMD EPYC).", "Together these used 4.2 vCPU-hours."]}}